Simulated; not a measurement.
{"formula": "K2CuBr4", "space_group": "P4/mmm", "property": "magnetic ground state among collinear orders", "method": {"name": "r²SCAN+U+rVV10 (U = 3 eV on Cu)", "program": "dft", "known_error": "It can choose the wrong order, or give one to a crystal that really has none, and on three antiferromagnets of divalent Cu in our tests, r²SCAN with a U made the strongest coupling 1.3 to 1.9 times the measured one. Its competing phases and elements may have used any of our builds. Put on one zero, their energies agreed within 0.13 meV per atom in nine of ten, but about one magnetic run in fifty ended in another state."}, "notes": ["The moments are spins alone, and a site's is that within a sphere whose radius is about 0.4 of its atom's shortest bond.", "In our tests on five chlorides and bromides, the gap in r²SCAN with a U was up to 1.5 eV too narrow."], "caution": "Some of these results are doubtful; see the notes after them.", "values": {"magnetic_order": "antiferromagnetic", "kind_of_order_is_decided_in_this_method": true, "net_moment_μB_per_formula_unit": 0.0, "site_moments_μB": {"Cu": [0.44, -0.44], "Br": [0.09, -0.09]}, "list_of_orders": [{"order": "the ground state's order (spins opposed in all of the Cu–Cu pairs at 4.19 Å and all at 7.40 Å)", "energy_meV_per_magnetic_atom": -27}, {"order": "spins opposed in none of the Cu–Cu pairs at 4.19 Å and all at 7.40 Å", "energy_meV_per_magnetic_atom": -26}, {"order": "spins opposed in all of the Cu–Cu pairs at 4.19 Å and half at 7.40 Å", "energy_meV_per_magnetic_atom": -14.4}, {"order": "spins opposed in none of the Cu–Cu pairs at 4.19 Å and half at 7.40 Å", "energy_meV_per_magnetic_atom": -13.5}, {"order": "parallel spins", "energy_meV_per_magnetic_atom": 0}]}, "structure": {"cell": {"a": 7.398, "c": 4.189}, "sites": [["K", "2e", 0, 0.5, 0.5], ["Cu", "1a", 0, 0, 0], ["Br", "4j", 0.2319, 0.2319, 0]], "relaxed_in": "r²SCAN+U+rVV10 (U = 3 eV on Cu)", "starting_structure": "a calculated one, made by putting other elements into a structure from the Materials Project or the Crystallography Open Database and relaxing it with the learned potential PET-OMat"}, "ground_state": {"method": "r²SCAN+U+rVV10", "program": "dft", "energy_above_hull_meV_per_atom": 21}, "notes_on_the_results": {"notes": ["By their coarse meshes of k-points, the list's energies can be several meV off.", "Learned potentials relaxed some other structures of this formula and put them higher, and DFT didn't calculate them, so one may still be lower.", "Spins are opposed in all of the Cu–Cu pairs at 4.19 Å. The spins form alternating (111) layers, 3.3 Å apart.", "This is the lowest state found from seven collinear starts. The list's distances and energies, per Cu, are from rougher runs with fewer k-points, on the structure relaxed from parallel spins. With the full k-points, and relaxed only where that promised a gain, this state lies 27 meV per Cu below parallel spins. Relaxing this order promised next to no gain, so its structure is the one to which the parallel start relaxed. The list leaves out further states, from −1.0 up.", "By our own fit to the orders' energies, the couplings compete. So a non-collinear order, which this search leaves out, may be lower.", "The electrons with a U may settle in several states, and this is the lowest that a search found in this cell."]}}